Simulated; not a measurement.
{"formula": "Ca3IrSi3", "space_group": "Cmcm", "property": "plasma frequency and Fermi velocity", "method": {"name": "r²SCAN", "program": "The DFT code and BoltzTraP2 26.3.1", "known_error": "In our tests on 28 metals, its plasma frequencies missed the measured ones by 13% in the median and were mostly too high, most of all in the magnets Fe and FeSn, at 1.7 and 2.6 times the measured."}, "notes": ["BoltzTraP2 interpolated the bands from 949 irreducible k-points. The sums over the Fermi surface are at 300 K, without spin–orbit coupling. The plasma frequency is Drude's, unscreened. All electrons are taken to have one mean free path λ, which isn't calculated. Correlations that make electrons heavier are left out."], "structure": {"cell": {"a": 4.17, "b": 10.66, "c": 13.111}, "sites": [["Ca", "4c", 0, 0.0161, 0.25], ["Ca", "8f", 0, 0.2723, 0.6027], ["Ir", "4a", 0, 0, 0], ["Si", "4c", 0, 0.3134, 0.25], ["Si", "8f", 0, 0.44, 0.0876]], "relaxed_in": "r²SCAN", "starting_structure": "a calculated one from the Alexandria database"}, "values": {"plasma_frequency_eV": 2.96, "rms_fermi_velocity_1e5_m_per_s": 4.09, "resistivity_times_mean_free_path_1e-16_ohm_m2": 24.2, "lowest_plasma_frequency_eV": 1.58, "highest_plasma_frequency_eV": 4.31, "resistivity_times_mean_free_path_along_best_axis_1e-16_ohm_m2": 12.0, "resistivity_times_mean_free_path_along_worst_axis_1e-16_ohm_m2": 81.2}, "ground_state": {"method": "r²SCAN", "program": "dft", "energy_above_hull_meV_per_atom": 50, "magnetic_order": "none"}, "notes_on_the_results": {"notes": ["The plasma frequency is 4.31 eV along a, 2.29 along c and 1.58 along b, with a root mean square of 2.96. On their own k-mesh, these sums have 0.42 states per eV and atom at the Fermi level.", "The resistivity times λ is 12.0 × 10⁻¹⁶ Ω m² along a, 35.3 along c and 81.2 along b, with a harmonic mean of 24.2."]}, "run_times": {"this_property": ["r²SCAN single point with band energies, 7 runs (14 atoms, 180 k-points): from 11 s (bands at 60 k-points) to 38 s (bands at 949 k-points) on 16 vCPUs (AMD EPYC), summing to 2.5 min.", "BoltzTraP2, band interpolation and Boltzmann transport, 4 runs (14 atoms, 6 bands): from 3 s (147 irreducible k-points) to 8 s (949 irreducible k-points) on 4 vCPUs (AMD EPYC), summing to 18 s.", "Together these used 41 vCPU-minutes."]}}